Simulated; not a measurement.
{"fragment": "B", "formula": "B", "covered_by": "B*, 26 in the cell, or 23.2 a nm²", "face": "Mo(110)", "about": "Part of a network of reactions for the thermal atomic layer deposition of Mo on itself. The slab was cut from the crystal at rev-vdW-DF2's lattice (a = 3.149 Å), and is 6.7 Å thick, with its lowest 50% of atoms held. In rev-vdW-DF2's tests of this slab with Cl, CO and an adatom, a finer k-mesh than the energies' moved an energy of adsorption by up to 0.03 eV (1.5%), a wider cell (where the site was the same) by 0.02 eV (0.8%), and more held layers by 0.02 eV (0.9%), where the percentages are of those energies' mean size. ", "method": "Plane-wave PAW DFT in our DFT code. rev-vdW-DF2 made the structures and vibrations, from starts that learned potentials proposed, and r²SCAN+rVV10, optB88-vdW and RPBE are single points on those structures. optB88-vdW is close kin to rev-vdW-DF2, so their agreement shows little. RPBE has no dispersion, so it binds large fragments too weakly, to the slab and to each other. A star marks what is adsorbed. Energies are electronic, with no zero-point energy unless they say so. PET-MAD ran with D3 dispersion. The slab is Mo64, with its lowest 32 atoms held, in a cell of 1.12 nm² by 22.5 Å, with a dipole correction. Its k-mesh is 2×2 shifted for structures and 3×3 for energies, which are extrapolated from a Gaussian smearing of 0.2 eV. Each energy had a search for lower electronic states. rev-vdW-DF2's also tested for a magnet, and the other methods have spin only where it found one. In a bond or a structure the slab's atoms are marked (s) and the layer's (l), and z is from the slab's highest atom under the layer alone. Atoms count as bonded within 1.22 times the sum of their covalent radii plus 0.1 Å, and hollows of different stacking aren't told apart. Wavenumbers are with the slab held still, so by the reduced mass the stretch of a bond to one of its atoms is too low, by up to about half where that atom is much the lighter. The layer is held still too, so the stretch of a heavy atom's bond to one of its light atoms can be several times too low. The layer serves as the surface. Its atoms stay near their places in the lowest arrangement found in which all touch the slab, and none of the slab's moves by over about 1.8 Å. Each energy is taken against that layer alone. Whatever the equation names is added to the whole layer. Whether such a layer would form, or last at a process's temperature, isn't tested here.", "the_layer_alone_in_rev-vdW-DF2": {"copies_by_their_bonds": {"B to 3 Mo": 22, "B to 4 Mo": 4}, "contacts_of_bonding_length_between_copies": {"B–B": 40}}, "known_errors": ["Against 9 binding energies of H, O and small molecules on Ru, Rh and Ir, derived from measurements, the mean absolute error was 0.33 eV (29% of the mean size) in rev-vdW-DF2, 0.49 (43%) in r²SCAN+rVV10, 0.33 (29%) in optB88-vdW and 0.29 (25%) in RPBE. In rev-vdW-DF2, all of them were too strong. RPBE's error is mostly that of NH₃ and two alkanes, which it binds too weakly or not at all. In rev-vdW-DF2, 7 differences between them of over 0.2 eV (0.61 on average) were 25% off, and 100% had the right sign. So rev-vdW-DF2 missed our pass mark (0.2 eV and 25%, with differences under 50% off and 85% right in sign). Trends between faces are barely tested. No measured case had a halogen, a precursor or a large ligand, or was on Mo or a compound.", "No measured case had B, Si, P, a bare cluster or a C–C scission, and the error in an energy of formation grows with each atom.", "That check is of clean faces. Among spectators only two values were checked, water's binding among O on Ru and CO's barrier to burning among O on Rh (with 0.44 of a layer, against the measured 0.5), and the mean absolute error was 0.18 eV (20% of the mean size) in rev-vdW-DF2, 0.33 (37%) in r²SCAN+rVV10, 0.18 (21%) in optB88-vdW and 0.27 (30%) in RPBE. These are too few for a pass.", "A lower arrangement may exist. A fragment that is no step's reactant has seldom had such a start.", "Of 161 random states and tops on covered faces, a search twice as long from another seed found one lower by over 0.1 eV for 29 (18%), by 1.12 eV at most, and only a higher one for 25. It found one for 1 of the 2 that had none.", "In 14 random cases with no spin in the narrower cells, VASP's r²SCAN+rVV10 gave the saddles' heights over their two ends within 0.008 eV of this program's on average (1.0% of their mean size), and 0.04 eV at worst."], "search": "The learned potential PET-MAD relaxed 32 starts. Another learned potential relaxed the lowest again, with more starts. DFT relaxed 2 of the proposed structures.", "reaction": "BH3(g) → B* + 1.5 H2(g)", "its_energy_eV": {"covered": {"rev-vdW-DF2": -1.86, "r²SCAN+rVV10": -2.0, "optB88-vdW": -1.61, "RPBE": -1.74, "range": "0.39 eV, 22% of their mean size (0.39 eV without RPBE)", "signs": "agree"}, "clean": {"rev-vdW-DF2": -0.97, "r²SCAN+rVV10": -1.07, "optB88-vdW": -0.84, "RPBE": -0.77}}, "rise_from_the_clean_face_eV": {"rev-vdW-DF2": -0.89, "r²SCAN+rVV10": -0.93, "optB88-vdW": -0.76, "RPBE": -0.97, "range": "0.21 eV, 24% of their mean size (0.17 eV without RPBE)", "signs": "agree"}, "in_rev-vdW-DF2": {"bonded": "B to 6 B and 1 Mo", "bonded_on_the_clean_face": "B to 4 Mo", "bonds_to_the_slab_Å": {"B1–B(l)": [1.74, 1.74, 1.82, 1.82, 1.82, 1.82], "B1–Mo(s)": [2.31]}, "bader_charge_e": 0.04, "work_function_eV": {"the_layer_alone": 5.95, "with_it": 5.66}, "structure_Å": "B1 0.00 0.00 2.00; Mo(s) 0.00 0.00 -0.31; B(l) 1.60 0.77 1.57; B(l) 0.19 1.76 1.57; B(l) -0.19 -1.76 1.57; B(l) -1.60 -0.77 1.57; B(l) 1.30 -0.92 1.30; B(l) -1.30 0.92 1.30"}, "run_times": ["a search for a fragment's layers with the learned potential PET-MAD (90 atoms): 1,291 s on 16 vCPUs (AMD EPYC).", "anneals by molecular dynamics, and relaxations with a learned potential, and not DFT (90 atoms): 108 s on one shared H100.", "relaxations with a learned potential, and not DFT, 2 runs (90 to 91 atoms): 1 to 3 s each on one shared H100.", "rev-vdW-DF2 relaxation of a slab in our DFT code, 6 runs (90 to 91 atoms): 45 to 98 s each on 16 vCPUs (AMD EPYC).", "rev-vdW-DF2 single point on a slab in our DFT code, with a search for lower electronic states, 4 runs (90 to 91 atoms): 88 to 1,172 s each on 16 vCPUs (AMD EPYC, Intel Xeon).", "a search for a fragment's poses with the learned potential PET-MAD (91 atoms): 76 s on 16 vCPUs (Intel Xeon).", "r²SCAN+rVV10 single point on a slab in our DFT code, with a search for lower electronic states, 2 runs (90 to 91 atoms): 150 to 363 s each on 16 vCPUs (AMD EPYC, Intel Xeon).", "optB88-vdW single point on a slab in our DFT code, with a search for lower electronic states, 2 runs (90 to 91 atoms): 36 to 74 s each on 16 vCPUs (AMD EPYC, Intel Xeon).", "RPBE single point on a slab in our DFT code, with a search for lower electronic states, 2 runs (90 to 91 atoms): 41 to 74 s each on 16 vCPUs (AMD EPYC, Intel Xeon).", "rev-vdW-DF2 force constants of an adsorbate by finite differences in our DFT code (91 atoms): 88 s on 16 vCPUs (AMD EPYC)."]}